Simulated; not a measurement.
{"material": "amorphous Ga₂₈Te₆₆Se₆", "nominal_atomic_percent": {"Ga": 28.0, "Se": 6.0, "Te": 66.0}, "how_its_cells_were_made": "A learned potential (a NEP) cooled 6 melts of about 100 atoms (starting temperature 1200 K) at 0.7 K/ps, under 0.3 GPa, and another, PET-MAD, annealed them. VASP, in r²SCAN+rVV10 without spin, then relaxed each glass's atoms and volume at 0 K. The melts were cooled under a load, which was chosen to bring six trial glasses near their measured densities. So fast a quench leaves more disorder than a real glass has, and the composition may really crystallise or unmix.", "cell": "Number 2 of 6. One cell's values scatter about the glass's.", "atoms_in_the_cell": {"Ga": 28, "Se": 6, "Te": 66}, "structure": {"method": "A learned potential's quench, last relaxed in r²SCAN+rVV10 by our DFT code.", "cubic_cell_side_angstrom": 14.987, "positions_angstrom": {"Ga": [[0.62, 12.26, 4.67], [13.24, 2.52, 14.6], [6.69, 5.09, 2.52], [14.91, 6.55, 10.14], [8.87, 9.55, 9.16], [3.33, 14.94, 0.92], [3.97, 3.24, 9.98], [12.42, 5.38, 4.52], [10.35, 3.1, 6.49], [6.66, 0.08, 14.61], [14.29, 9.3, 13.06], [4.3, 0.65, 12.14], [13.35, 12.91, 7.69], [3.79, 5.34, 6.14], [6.81, 4.0, 6.97], [8.87, 3.26, 0.31], [14.83, 12.52, 11.3], [7.39, 8.71, 1.87], [5.47, 9.73, 8.94], [1.42, 3.41, 12.58], [12.23, 14.39, 13.27], [7.1, 10.06, 5.52], [10.34, 5.82, 13.49], [2.17, 12.25, 8.17], [1.43, 5.94, 3.42], [8.56, 9.58, 13.52], [1.67, 9.72, 11.18], [9.32, 3.57, 10.11]], "Se": [[14.26, 10.24, 10.77], [0.22, 11.46, 7.02], [8.98, 4.65, 7.85], [12.75, 1.58, 12.49], [5.43, 1.33, 10.15], [8.47, 6.57, 1.96]], "Te": [[7.25, 8.35, 7.49], [0.88, 14.67, 1.87], [5.54, 8.79, 3.81], [14.85, 3.9, 10.46], [1.84, 9.32, 13.72], [7.14, 13.88, 1.88], [8.92, 12.07, 8.46], [12.53, 14.38, 5.69], [3.06, 14.56, 7.43], [9.06, 0.77, 6.94], [10.64, 8.28, 14.53], [13.51, 8.52, 5.73], [4.49, 11.42, 3.21], [3.0, 7.18, 1.71], [13.18, 12.48, 3.72], [11.33, 4.26, 0.45], [13.02, 0.86, 1.68], [7.74, 5.29, 13.94], [2.48, 12.2, 10.75], [4.76, 14.62, 3.14], [13.05, 6.61, 8.23], [1.62, 3.3, 3.44], [11.38, 9.03, 9.57], [6.05, 12.28, 9.08], [5.5, 13.35, 12.85], [3.61, 4.66, 12.12], [10.96, 12.93, 11.51], [3.4, 12.71, 14.52], [4.47, 4.98, 1.13], [11.55, 10.97, 7.57], [1.7, 14.65, 4.75], [7.47, 2.63, 2.38], [6.42, 1.51, 6.39], [6.22, 5.75, 5.05], [3.02, 2.88, 5.78], [8.84, 1.24, 13.52], [13.67, 9.24, 3.01], [13.95, 6.35, 2.47], [13.86, 6.8, 12.56], [7.22, 3.43, 11.86], [6.23, 9.44, 14.69], [9.0, 12.17, 13.36], [5.16, 8.36, 11.09], [11.04, 7.44, 5.3], [10.69, 3.52, 3.99], [4.66, 1.83, 14.54], [1.68, 2.04, 9.03], [5.33, 12.02, 6.12], [12.55, 2.5, 7.71], [14.43, 12.95, 13.91], [9.3, 10.54, 2.14], [11.02, 5.34, 11.04], [1.69, 0.82, 11.77], [3.47, 10.05, 7.19], [1.75, 6.89, 5.82], [9.65, 0.95, 9.65], [2.2, 7.82, 9.5], [1.72, 10.39, 3.17], [0.51, 3.75, 14.95], [7.96, 8.24, 11.3], [14.15, 4.52, 6.55], [9.19, 11.37, 4.75], [12.72, 10.7, 14.54], [10.75, 14.6, 0.48], [5.02, 5.17, 8.52], [13.65, 14.3, 9.82]]}}, "density": {"method": "The volume that VASP's r²SCAN+rVV10 gave after the learned potential's quench.", "known_error": "It was about 4% under the measured density in 32 chalcogenide glasses and films.", "g_per_cm3": 5.35}, "thermal_conductivity": {"method": "Calculated by the harmonic theory of Allen and Feldman, in r²SCAN+rVV10 without spin, by our plane-wave PAW DFT code. That relaxed the cell's atoms again at its volume, to 0.003 eV/Å, and found its force constants by perturbation theory, at 420 eV and Γ. They were interpolated to 4×4×4 wavevectors. The long-ranged forces of the Born charges are left out in this cell, where the filled and empty levels at that k-point, which may be a defect's, lie within 0.5 eV, and the levels there are smeared by 0.05 eV. A mode's diffusivity sums its couplings to the others by the heat flux, and we gave that sum's delta function a Gaussian's standard deviation of 0.31 meV, which is four spacings of the lower half of the modes. The modes have Bose–Einstein statistics, and the structure is frozen at every temperature. Anharmonicity, the long free paths of sound waves, any electrons' heat and a film's interfaces are left out.", "known_error": "It usually reads low, and it failed its check on changes. For about 35 chalcogenide glasses and films at room temperature, it gave a median of about 0.75 of the measured value, and 0.6 to 1.15 for eight in ten. Most bulk selenides read about 0.7, as did Ge₂Sb₂Te₅, the best-measured film, while one laboratory's films and two Te-rich glasses mostly read high. It followed the changes among bulk Ge–Ga–Se glasses, but among like tellurides it did worse than assuming none. Other temperatures are unchecked, and many such glasses soften or crystallise below 600 K.", "at_300_k_w_per_m_k": 0.124, "along_x_y_and_z_at_300_k_w_per_m_k": [0.137, 0.112, 0.124], "by_temperature_w_per_m_k": {"100 K": 0.117, "150 K": 0.121, "200 K": 0.123, "250 K": 0.124, "300 K": 0.124, "400 K": 0.125, "500 K": 0.125, "600 K": 0.125}}, "run_times": ["r²SCAN+rVV10 relaxation, perturbation theory and Allen–Feldman sums in our DFT code (100 atoms): 4,081 s on 16 vCPUs (AMD EPYC)."]}